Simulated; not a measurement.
{"fragment": "TaF5", "formula": "TaF5", "covered_by": "Si*, 24 in the cell, or 15.7 a nm²", "face": "TaSi₂(10-12)", "about": "Part of a network of reactions for the thermal atomic layer deposition of TaSi2 on itself. The slab was cut from the crystal at rev-vdW-DF2's lattice (a = 4.800, c = 6.586 Å), and is 7.6 Å thick, with its lowest 52% of atoms held and Si outermost. In rev-vdW-DF2 it had the lowest surface energy of 24 endings of 6 low-index faces that aren't polar, each in its smallest cell, at chemical potentials midway between those of the film's equilibria with its two neighbouring solids. In rev-vdW-DF2's tests of this slab with Cl, CO and an adatom, a finer k-mesh than the energies' moved an energy of adsorption by up to 0.009 eV (0.6%), a wider cell (where the site was the same) by 0.01 eV (0.7%), and more held layers by 0.06 eV (3.8%), where the percentages are of those energies' mean size.", "method": "Plane-wave PAW DFT in our DFT code. rev-vdW-DF2 made the structures and vibrations, from starts that learned potentials proposed, and r²SCAN+rVV10, optB88-vdW and RPBE are single points on those structures. optB88-vdW is close kin to rev-vdW-DF2, so their agreement shows little. RPBE has no dispersion, so it binds large fragments too weakly, to the slab and to each other. A star marks what is adsorbed. Energies are electronic, with no zero-point energy unless they say so. PET-MAD ran with D3 dispersion. The slab is Ta27Si60, with its lowest 45 atoms held, in a cell of 1.53 nm² by 27.5 Å, with a dipole correction. Its k-mesh is 2×2 shifted for structures and 3×3 shifted for energies, which are extrapolated from a Gaussian smearing of 0.2 eV. Each energy had a search for lower electronic states. rev-vdW-DF2's also tested for a magnet, and the other methods have spin only where it found one. In a bond or a structure the slab's atoms are marked (s) and the layer's (l), and z is from the slab's highest atom under the layer alone. Atoms count as bonded within 1.22 times the sum of their covalent radii plus 0.1 Å, and hollows of different stacking aren't told apart. Wavenumbers are with the slab held still, so by the reduced mass the stretch of a bond to one of its atoms is too low, by up to about half where that atom is much the lighter. The layer is held still too, so the stretch of a heavy atom's bond to one of its light atoms can be several times too low. The layer serves as the surface. Its atoms stay near their places in the lowest arrangement found in which all touch the slab, and none of the slab's moves by over about 1.8 Å. Each energy is taken against that layer alone. Whatever the equation names is added to the whole layer. Whether such a layer would form, or last at a process's temperature, isn't tested here.", "the_layer_alone_in_rev-vdW-DF2": {"copies_by_their_bonds": {"Si to 1 Si": 7, "Si to 1 Si and 1 Ta": 4, "Si to 2 Si and 1 Ta": 4, "Si to 3 Si and 1 Ta": 3, "no bond to the slab": 2, "Si to 1 Si and 2 Ta": 2, "Si to 3 Si and 2 Ta": 1, "Si to 2 Si and 2 Ta": 1}, "contacts_of_bonding_length_between_copies": {"Si–Si": 36}, "it_rebuilds_the_face": "It moves atoms of the slab by up to about 1.6 Å."}, "known_errors": ["Against 9 binding energies of H, O and small molecules on Ru, Rh and Ir, derived from measurements, the mean absolute error was 0.33 eV (29% of the mean size) in rev-vdW-DF2, 0.49 (43%) in r²SCAN+rVV10, 0.33 (29%) in optB88-vdW and 0.29 (25%) in RPBE. In rev-vdW-DF2, all of them were too strong. RPBE's error is mostly that of NH₃ and two alkanes, which it binds too weakly or not at all. In rev-vdW-DF2, 7 differences between them of over 0.2 eV (0.61 on average) were 25% off, and 100% had the right sign. So rev-vdW-DF2 missed our pass mark (0.2 eV and 25%, with differences under 50% off and 85% right in sign). Trends between faces are barely tested. No measured case had a halogen, a precursor or a large ligand, or was on Mo or a compound.", "In all 26 whole reactions that were checked against tabulated enthalpies (of metal halides, carbonyls and RuO₄), all four methods put the way from the gaseous precursor to the film too far uphill, by a mean 1.6 to 1.9 eV a molecule (47% to 57% of the mean size). Their spread doesn't show this error, and how it's shared among the steps is unknown.", "That check is of clean faces. Among spectators only two values were checked, water's binding among O on Ru and CO's barrier to burning among O on Rh (with 0.44 of a layer, against the measured 0.5), and the mean absolute error was 0.18 eV (20% of the mean size) in rev-vdW-DF2, 0.33 (37%) in r²SCAN+rVV10, 0.18 (21%) in optB88-vdW and 0.27 (30%) in RPBE. These are too few for a pass.", "A lower arrangement may exist. A fragment that is no step's reactant has seldom had such a start.", "Of 161 random states and tops on covered faces, a search twice as long from another seed found one lower by over 0.1 eV for 29 (18%), by 1.12 eV at most, and only a higher one for 25. It found one for 1 of the 2 that had none.", "In 14 random cases with no spin in the narrower cells, VASP's r²SCAN+rVV10 gave the saddles' heights over their two ends within 0.008 eV of this program's on average (1.0% of their mean size), and 0.04 eV at worst."], "search": "The learned potential PET-MAD relaxed 112 starts, and then 96 changes to the lowest. The starts brought the free molecule down onto the layer, and as that could bond its centre to the surface, 72 more were docked. Another learned potential relaxed the lowest again, with more starts. DFT relaxed 5 of the proposed structures.", "reaction": "TaF5(g) → TaF5*", "its_energy_eV": {"covered": {"rev-vdW-DF2": -0.97, "r²SCAN+rVV10": -1.28, "optB88-vdW": -1.07, "RPBE": -0.29, "range": "0.99 eV, 110% of their mean size (0.31 eV without RPBE)", "signs": "agree"}, "clean": {"rev-vdW-DF2": -0.72, "r²SCAN+rVV10": -0.92, "optB88-vdW": -0.85, "RPBE": 0.06}}, "rise_from_the_clean_face_eV": {"rev-vdW-DF2": -0.24, "r²SCAN+rVV10": -0.36, "optB88-vdW": -0.22, "RPBE": -0.35, "range": "0.14 eV, 48% of their mean size (0.14 eV without RPBE)", "signs": "agree"}, "in_rev-vdW-DF2": {"bonded": "Ta to 1 Si; F to 1 Si", "bonded_on_the_clean_face": "Ta to 1 Si; F to 1 Ta", "bonds_to_the_slab_Å": {"Ta1–Si(l)": [2.74], "F2–Si(l)": [1.76]}, "own_bonds_Å": {"Ta1–F2": 2.28, "Ta1–F3": 1.85, "Ta1–F4": 1.88, "Ta1–F5": 1.89, "Ta1–F6": 1.89}, "bader_charge_e": -0.56, "bader_charges_e": {"Ta1": 2.82, "F2": -0.85, "F3": -0.61, "F4": -0.61, "F5": -0.65, "F6": -0.65}, "work_function_eV": {"the_layer_alone": 4.69, "with_it": 4.95}, "structure_Å": "Ta1 0.00 0.00 5.11; F2 -1.08 1.47 3.74; F3 0.92 -1.24 6.13; F4 -0.88 1.19 6.26; F5 1.48 1.12 4.80; F6 -1.52 -1.09 4.82; Si(l) 0.51 -0.81 2.54; Si(l) -0.77 1.13 2.05"}, "doubts": ["Some of these results are doubtful; see the notes after them."], "notes_on_the_results": {"doubts": ["TaF5* moves distant atoms of the slab or the layer by up to 0.44 Å, so its energy may include a change of the face itself.", "In rev-vdW-DF2 1 of 5 starts of TaF5* didn't stay as they were. The lowest of those moved an atom of the surface by 1.7 Å, 0.12 eV below the given state, which may be short-lived.", "The layer itself may not last. In rev-vdW-DF2 a structure of it in which a copy rose out of contact with the slab lay 0.34 eV lower, and was set aside."]}, "run_times": ["a search for a fragment's layers with the learned potential PET-MAD (120 atoms): 3,167 s on 16 vCPUs (AMD EPYC).", "anneals by molecular dynamics, and relaxations with a learned potential, and not DFT (111 atoms): 125 s on one shared H100.", "relaxations with a learned potential, and not DFT, 2 runs (111 to 117 atoms): 2 to 21 s each on one shared H100.", "rev-vdW-DF2 relaxation of a slab in our DFT code, 10 runs (111 to 117 atoms): 98 to 635 s each on 16 vCPUs (AMD EPYC, Intel Xeon).", "rev-vdW-DF2 single point on a slab in our DFT code, with a search for lower electronic states, 5 runs (111 to 117 atoms): 49 to 649 s each on 16 vCPUs (AMD EPYC, Intel Xeon).", "a search for a fragment's poses with the learned potential PET-MAD (117 atoms): 2,243 s on 16 vCPUs (Intel Xeon).", "r²SCAN+rVV10 single point on a slab in our DFT code, with a search for lower electronic states, 2 runs (111 to 117 atoms): 284 to 422 s each on 16 vCPUs (AMD EPYC, Intel Xeon).", "optB88-vdW single point on a slab in our DFT code, with a search for lower electronic states, 2 runs (111 to 117 atoms): 100 to 129 s each on 16 vCPUs (AMD EPYC, Intel Xeon).", "RPBE single point on a slab in our DFT code, with a search for lower electronic states, 2 runs (111 to 117 atoms): 90 to 122 s each on 16 vCPUs (AMD EPYC, Intel Xeon).", "rev-vdW-DF2 force constants of an adsorbate by finite differences in our DFT code (117 atoms): 1,538 s on 16 vCPUs (Intel Xeon)."]}